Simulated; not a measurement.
{"formula": "Zn4O3S", "space_group": "I-42m", "property": "Seebeck coefficient against doping and temperature", "of": {"carriers": "holes"}, "method": {"name": "Boltzmann equation at a constant relaxation time, on HSE06's bands with spin–orbit coupling, as our own script fitted them to its levels and r²SCAN's", "program": "The DFT code and BoltzTraP2 26.3.1", "known_error": "In our only tests with gaps over 1 eV in r²SCAN, on three oxides and TiCoSb, whose gaps reach 2.2 eV, it fell short of all 14 measured coefficients, typically by a third."}, "notes": ["BoltzTraP2 interpolated the bands from 176 k-points that symmetry leaves distinct, and misses further points near the edges by about 2 meV.", "Each mass is that of one parabolic band with as many holes and the same conductivity or Seebeck coefficient.", "The values without an axis are for grains of all orientations side by side.", "While one sign of carrier conducts, the coefficient depends on how the relaxation time changes with energy, and not on its length. The second set of values has scattering in proportion to the density of states, which in doped crystals missed measurements by more, nearly always falling short, and sometimes had the wrong sign.", "Doping only moves the Fermi level in the static crystal's bands, which is crude at 10²¹ per cm³. Phonon drag and polarons are left out, and whether the crystal can be so doped or so heated isn't calculated.", "The remaining notes are on the crystal's structure and ground state.", "The gap of an oxide of Zn, Cd, In or tetravalent Sn in r²SCAN is often half the real one."], "caution": "Some of these results are doubtful; see the notes after them.", "structure": {"cell": {"a": 4.782, "c": 9.38}, "sites": [["Zn", "8i", 0.2231, 0.2231, 0.1367], ["O", "2a", 0, 0, 0], ["O", "4d", 0, 0.5, 0.25], ["S", "2b", 0, 0, 0.5]], "relaxed_in": "r²SCAN", "starting_structure": "a calculated one from the Open Quantum Materials Database"}, "values": {"net_doping_per_cm3": [1e+18, 1e+19, 1e+20, 1e+21], "seebeck_coefficient_microvolt_per_K": {"300 K": [680, 482, 287, 118], "600 K": [775, 577, 380, 193], "900 K": [825, 627, 429, 235]}, "seebeck_coefficient_with_scattering_by_density_of_states_microvolt_per_K": {"300 K": [613, 416, 228, 78], "600 K": [714, 516, 320, 140], "900 K": [768, 570, 373, 184]}, "seebeck_coefficient_by_axis_microvolt_per_K": {"a": {"300 K": [680, 482, 288, 118], "600 K": [776, 577, 380, 193], "900 K": [825, 627, 429, 236]}, "c": {"300 K": [678, 480, 285, 118], "600 K": [775, 576, 380, 193], "900 K": [824, 626, 428, 235]}}, "conductivity_over_relaxation_time_1e18_per_ohm_m_s": {"300 K": [0.017, 0.17, 1.7, 17], "600 K": [0.017, 0.17, 1.6, 16], "900 K": [0.015, 0.15, 1.5, 15]}, "conductivity_over_relaxation_time_by_axis_1e18_per_ohm_m_s": {"a": {"300 K": [0.018, 0.18, 1.8, 18], "600 K": [0.017, 0.17, 1.7, 17], "900 K": [0.016, 0.16, 1.6, 16]}, "c": {"300 K": [0.015, 0.15, 1.5, 15], "600 K": [0.015, 0.15, 1.5, 14], "900 K": [0.014, 0.14, 1.4, 13]}}, "fermi_level_below_the_valence_band_top_eV": {"300 K": [-0.13, -0.07, -0.01, 0.09], "600 K": [-0.33, -0.21, -0.09, 0.06], "900 K": [-0.55, -0.37, -0.19, 0.01]}, "conductivity_mass_in_electron_masses": {"300 K": [1.6, 1.6, 1.6, 1.7], "600 K": [1.7, 1.7, 1.7, 1.7], "900 K": [1.8, 1.8, 1.8, 1.9]}, "seebeck_mass_in_electron_masses": {"300 K": [4.2, 4.2, 4.3, 4.4], "600 K": [4.4, 4.4, 4.4, 4.5], "900 K": [4.3, 4.3, 4.3, 4.3]}, "highest_power_factor_over_relaxation_time_1e10_W_per_m_K2_s": {"300 K": 23, "600 K": 60, "900 K": 84}, "doping_at_that_power_factor_per_cm3": {"300 K": 1e+21, "600 K": 1e+21, "900 K": 1e+21}, "seebeck_coefficient_at_that_power_factor_microvolt_per_K": {"300 K": 118, "600 K": 193, "900 K": 235}, "gap_of_these_bands_eV": 2.34}, "ground_state": {"method": "r²SCAN", "program": "dft", "energy_above_hull_meV_per_atom": 68, "magnetic_order": "none"}, "notes_on_the_results": {"notes": ["The bands are r²SCAN's, corrected by a fit to HSE06's own levels at 43 k-points. Near the edges the fit misses a point that is left out of it by about 4 meV, on average.", "The bands have a gap of 2.34 eV, against a gap of 1.32 eV in r²SCAN with spin–orbit coupling.", "Within 0.3 eV of their top, the valence bands have maxima at Γ (one valley, shared by 3 bands).", "The highest power factor is sought among the dopings of 10¹⁷ to 10²¹ per cm³ that give the coefficient the carriers' own sign, and leave the Fermi level within 0.5 eV of the gap. At 300, 600 and 900 K it is still rising at one of those limits."]}, "run_times": {"this_property": ["r²SCAN+SOC single point with band energies, 3 runs (8 atoms, 5×5×5 k-mesh): from 9 s (bands at 40 k-points) to 19 s (bands at 107 k-points) on 16 vCPUs (AMD EPYC), summing to 38 s.", "r²SCAN+SOC single point with band energies, 2 runs (8 atoms, 5×5×5 k-mesh): 12 s (bands at 5 k-points) and 14 s (bands at 12 k-points) on 4 vCPUs (AMD EPYC).", "Gaussian-process model of a hybrid's correction to the bands, 3 runs: 1 to 2 s each on 4 vCPUs (AMD EPYC), summing to 5 s.", "HSE06+SOC single point with band energies, 2 runs (8 atoms, 75 k-points, light settings): 60 s (bands at 13 k-points) and 66 s (bands at 18 k-points) on 16 vCPUs (AMD EPYC).", "BoltzTraP2, band interpolation and Boltzmann transport (8 atoms, 8 bands, 176 irreducible k-points): 7 s on 4 vCPUs (AMD EPYC).", "BoltzTraP2, band interpolation and search for valleys (8 atoms, 8 bands, 176 irreducible k-points): 4 s on 4 vCPUs (AMD EPYC).", "Together these used 47 vCPU-minutes."]}}